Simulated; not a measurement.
{"formula": "K2Ti6O13", "space_group": "C2/m", "property": "relaxed structure and ground state", "method": {"name": "MS2", "program": "VASP 6.6.1", "in_general": "The crystal is relaxed with density functional theory in VASP, a plane-wave PAW code, using MS2, a meta-GGA functional, with spin. DFT starts from a learned potential's guess (PET-MAD or PET-OMat) where that lies near the starting structure, and from the starting structure too where the guess goes far. A few collinear magnetic orders are tried wherever a moment survives, and the relaxation keeps the starting symmetry unless such an order lowers it. All this is at 0 K, for perfectly ordered crystals, without zero-point energy, spin–orbit coupling, a Hubbard U or long-range dispersion forces. VASP gives the energies, forces and stresses, and our own optimiser moves the atoms and the cell, with the stress corrected for the finite cutoff. In our tests, runs on one structure settled in states up to 0.17 eV per atom apart, and volumes were up to 8% too small."}, "values": {"volume_Å3_per_atom": 12.69, "density_g_per_cm3": 3.57, "formation_energy_eV_per_atom": -3.059, "band_gap_eV": 3.25, "least_direct_gap_eV": 3.33, "magnetic_order": "none"}, "structure": {"cell": {"a": 15.639, "b": 3.792, "c": 9.12, "beta": 99.74}, "sites": [["K", "4i", 0.4544, 0, 0.2448], ["Ti", "4i", 0.1145, 0, 0.097], ["Ti", "4i", 0.1712, 0, 0.4375], ["Ti", "4i", 0.2323, 0, 0.7762], ["O", "2a", 0, 0, 0], ["O", "4i", 0.0776, 0, 0.2917], ["O", "4i", 0.1349, 0, 0.6167], ["O", "4i", 0.1675, 0, 0.9168], ["O", "4i", 0.2387, 0, 0.2413], ["O", "4i", 0.2965, 0, 0.5715], ["O", "4i", 0.3584, 0, 0.8863]], "relaxed_in": "MS2", "starting_structure": "a measured one from the Crystallography Open Database", "before_relaxation": {"space_group": "C2/m", "cell": {"a": 15.582, "b": 3.82, "c": 9.112, "beta": 99.76}, "sites": [["K", "4i", 0.454, 0, 0.2474], ["Ti", "4i", 0.1142, 0, 0.098], ["Ti", "4i", 0.1716, 0, 0.4386], ["Ti", "4i", 0.2325, 0, 0.7762], ["O", "2a", 0, 0, 0], ["O", "4i", 0.0764, 0, 0.291], ["O", "4i", 0.133, 0, 0.616], ["O", "4i", 0.1677, 0, 0.917], ["O", "4i", 0.237, 0, 0.237], ["O", "4i", 0.2964, 0, 0.572], ["O", "4i", 0.3591, 0, 0.891]]}}, "measured": ["Measured at an unlisted temperature: a = 15.582 Å, b = 3.820 Å, c = 9.112 Å and β = 99.76° (Cid-Dresdner and Buerger, Zeitschrift für Kristallographie 117, 411, 1962; COD 9008090). The relaxed volume is 0.3% smaller. In the measured cell, the relaxed fractional coordinates put every atom within 0.05 Å of its measured place."], "notes_on_the_results": {"notes": ["Relaxed K₂Ti₆O₁₃: space group C2/m, 21 atoms in the primitive cell, 12.69 Å³ per atom, 3.57 g/cm³", "Neighbours: K has 8 O at 2.69 to 3.10 Å [3 more O at 3.35 to 3.37 Å]. Ti1, Ti2 and Ti3 have 6 O at 1.76 to 2.26 Å [TiO₆ octahedron, uneven bonds, angles 77 to 109°]. O1 has 2 Ti at 1.86 Å (180° apart) and 4 K at 3.10 Å. O2 and O3 have 2 Ti at 1.80 to 1.96 Å (110 to 111° apart) and 2 K at 2.69 to 2.78 Å. O4 has 2 Ti at 1.76 and 1.96 Å (170° apart) and 2 K at 2.91 Å. O5 and O6 have 4 Ti at 1.96 to 2.26 Å. O7 has 3 Ti (2 at 1.94 and 1 at 2.06 Å). The shortest Ti–Ti distance is 3.07 Å, K–Ti 3.46 Å and K–K 3.79 Å.", "Formation energy: −3.059 eV per atom, from bcc K (space group Im-3m), hcp Ti (space group P6_3/mmc) and O₂ molecules.", "Magnetism: no moments survive from a start with parallel spins.", "Band gap (MS2): 3.25 eV, indirect, from the zone-boundary point k = (0.5, 0.5, −0.5) to Γ. The least direct gap is 3.33 eV, at a point near k = (0.92, 0.36, 0). Here k is in the reciprocal axes of the conventional cell."]}, "run_times": {"this_calculation": ["VASP, MS2 single point (21 atoms, 25 k-points, spin-polarised, light settings): 8.6 min on 4 vCPUs (AMD EPYC).", "VASP, MS2 single point (21 atoms, 80 k-points): 4.4 min on 16 vCPUs (AMD EPYC).", "The learned potential PET-OMat, finite-difference Hessian to precondition DFT's relaxation (21 atoms): 10 s on 4 vCPUs (Intel Xeon).", "VASP, MS2 relaxation (21 atoms, 25 k-points, 3 steps): 3.8 min on 16 vCPUs (Intel Xeon).", "VASP, MS2 single point with band energies (21 atoms, 36 k-points, bands at 125 k-points): 13 min on 16 vCPUs (AMD EPYC).", "Together these used 6.3 vCPU-hours."]}}